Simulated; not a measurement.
{"formula": "Li2Pt(OH)6", "space_group": "P-3", "property": "Bader charges", "method": {"name": "r²SCAN+rVV10, with Bader's analysis of the density", "program": "our DFT code", "known_error": "In our tests on over 100 crystals, our DFT code's and VASP's mean charges of an element differed by 0.01 e in the median, and by about 0.3 e at most, in perchlorates, where our DFT code's match a calculation with all the electrons."}, "notes": ["A Bader charge is not an oxidation state: in a salt it's usually smaller, and in an alloy it also counts how the atoms share the space.", "Our own script averages the atoms' charges, and gives any maximum of the density on a bond between two like atoms of a non-metal or metalloid to those atoms.", "The values leave out spin–orbit coupling.", "The remaining notes are on the crystal's structure and ground state.", "In our tests on compounds of Rh, Ir, Pd, Pt or Au with oxygen or a halogen, the gap in r²SCAN+rVV10 was typically 30 to 50% narrower than HSE06's, which may itself be too wide."], "values": {"mean_charges_e": {"Li": 0.91, "Pt": 1.64, "O": -1.17, "H": 0.6}, "mean_basin_volumes_Å3": {"Li": 3.0, "Pt": 12.5, "O": 13.3, "H": 1.8}}, "structure": {"cell": {"a": 5.315, "c": 4.45}, "sites": [["Li", "2d", "1/3", "2/3", 0.0447], ["Pt", "1a", 0, 0, 0], ["O", "6g", -0.0073, 0.3168, 0.2423], ["H", "6g", 0.138, 0.7743, 0.5879]], "relaxed_in": "r²SCAN+rVV10", "starting_structure": "a calculated one from the Materials Project"}, "ground_state": {"method": "r²SCAN+rVV10", "program": "our DFT code", "energy_above_hull_meV_per_atom": 0, "magnetic_order": "none"}, "run_times": {"this_property": ["Our DFT code, r²SCAN+rVV10 single point with Bader charges (15 atoms, 384 k-points): 6 s on 16 vCPUs (AMD EPYC)."]}}